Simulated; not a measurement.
{"formula": "C8H6O6Pb", "space_group": "P-1", "property": "Bader charges", "method": {"name": "r²SCAN+rVV10, with Bader's analysis of the density", "program": "our DFT code", "known_error": "In our tests on over 100 crystals, our DFT code's and VASP's mean charges of an element differed by 0.01 e in the median, and by about 0.3 e at most, in perchlorates, where our DFT code's match a calculation with all the electrons."}, "notes": ["Sites are numbered by element in the order of the structure's list, and are given only where an element's atoms differ by 0.05 e or more.", "A Bader charge is not an oxidation state: in a salt it's usually smaller, and in an alloy it also counts how the atoms share the space.", "Our own script averages the atoms' charges, and gives any maximum of the density on a bond between two like atoms of a non-metal or metalloid to those atoms.", "The values leave out spin–orbit coupling.", "The remaining notes are on the crystal's structure and ground state.", "The gap in r²SCAN+rVV10 is typically 20 to 30% too narrow, by our tests."], "values": {"mean_charges_e": {"Pb": 1.51, "H": 0.37, "C": 0.48, "O": -1.26}, "charges_of_unlike_sites_e": {"H1": 0.07, "H2": 0.64, "H3": 0.65, "H4": 0.13, "H5": 0.08, "H6": 0.65, "C1": 1.69, "C2": 1.68, "C3": -0.01, "C4": -0.02, "C5": 0.0, "C6": -0.02, "C7": -0.02, "C8": 0.52}, "mean_basin_volumes_Å3": {"Pb": 21.8, "H": 3.4, "C": 8.2, "O": 15.8}}, "structure": {"cell": {"a": 6.567, "b": 7.854, "c": 8.141, "alpha": 79.14, "beta": 82.37, "gamma": 85.77}, "sites": [["Pb", "2i", 0.0583, 0.0881, 0.2128], ["H", "2i", 0.1621, 0.5801, 0.6995], ["H", "2i", 0.2514, 0.5712, 0.9398], ["H", "2i", 0.2617, 0.7234, 0.0425], ["H", "2i", 0.3545, 0.0674, 0.608], ["H", "2i", 0.3665, 0.4967, 0.1978], ["H", "2i", 0.4684, 0.7807, 0.8095], ["C", "2i", 0.2161, 0.7471, 0.3795], ["C", "2i", 0.2133, 0.2486, 0.8586], ["C", "2i", 0.219, 0.493, 0.6139], ["C", "2i", 0.2505, 0.3164, 0.6742], ["C", "2i", 0.2575, 0.5585, 0.4426], ["C", "2i", 0.3212, 0.2041, 0.563], ["C", "2i", 0.331, 0.4472, 0.3312], ["C", "2i", 0.3637, 0.2707, 0.3918], ["O", "2i", 0.1579, 0.8471, 0.4814], ["O", "2i", 0.1779, 0.0874, 0.9077], ["O", "2i", 0.2162, 0.348, 0.9622], ["O", "2i", 0.2365, 0.802, 0.2202], ["O", "2i", 0.2701, 0.6963, 0.928], ["O", "2i", 0.4337, 0.1587, 0.2851]], "relaxed_in": "r²SCAN+rVV10", "starting_structure": "a measured one from the Crystallography Open Database"}, "ground_state": {"method": "r²SCAN+rVV10", "program": "our DFT code", "energy_above_hull_meV_per_atom": 140, "magnetic_order": "none"}, "notes_on_the_results": {"notes": ["The remaining notes are on the crystal's structure and ground state.", "Its volume ends 6% smaller than in the measured structure from which it began. The calculation leaves out thermal and zero-point expansion."]}, "run_times": {"this_property": ["Our DFT code, r²SCAN+rVV10 single point with Bader charges (42 atoms, 112 k-points): 31 s on 16 vCPUs (AMD EPYC)."]}}